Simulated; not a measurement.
{"formula": "Sc6Ir2Ga", "space_group": "Immm", "property": "Bader charges", "method": {"name": "r²SCAN, with Bader's analysis of the density", "program": "our DFT code", "known_error": "In our tests on over 100 crystals, our DFT code's and VASP's mean charges of an element differed by 0.01 e in the median, and by about 0.3 e at most, in perchlorates, where our DFT code's match a calculation with all the electrons."}, "notes": ["Sites are numbered by element in the order of the structure's list, and are given only where an element's atoms differ by 0.05 e or more.", "A Bader charge is not an oxidation state: in a salt it's usually smaller, and in an alloy it also counts how the atoms share the space.", "Our own script averages the atoms' charges, and gives any maximum of the density on a bond between two like atoms of a non-metal or metalloid to those atoms.", "Electrons between the atoms, as in an electride, count as an atom's unless the density has a maximum there.", "The values leave out spin–orbit coupling."], "values": {"mean_charges_e": {"Sc": 1.27, "Ir": -2.7, "Ga": -2.22}, "charges_of_unlike_sites_e": {"Sc1": 1.31, "Sc2": 1.09, "Sc3": 1.41, "Ga1": -1.79, "Ga2": -2.64}, "mean_basin_volumes_Å3": {"Sc": 14.4, "Ir": 32.2, "Ga": 35.2}}, "structure": {"cell": {"a": 8.778, "b": 8.771, "c": 9.65}, "sites": [["Sc", "8l", 0, 0.2006, 0.1669], ["Sc", "8m", 0.2992, 0, 0.2401], ["Sc", "8n", 0.3191, 0.2822, 0], ["Ir", "4e", 0.1676, 0, 0], ["Ir", "4i", 0, 0, 0.3626], ["Ga", "2b", 0, 0.5, 0.5], ["Ga", "2d", 0.5, 0, 0.5]], "relaxed_in": "r²SCAN", "starting_structure": "a calculated one from the Alexandria database"}, "ground_state": {"method": "r²SCAN", "program": "our DFT code", "energy_above_hull_meV_per_atom": 57, "magnetic_order": "none"}, "run_times": {"this_property": ["Our DFT code, r²SCAN single point with Bader charges (18 atoms, 256 k-points): 28 s on 16 vCPUs (Intel Xeon)."]}}